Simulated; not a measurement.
{"formula": "ZnSiAs2", "space_group": "I-42d", "property": "band gap's change with temperature", "method": {"name": "the non-adiabatic theory of Allen, Heine and Cardona, with r²SCAN's electrons and harmonic phonons from displaced atoms in a supercell, and a learned potential's thermal expansion", "program": "VASP 6.6.1, with our DFT code for the Born charges, the electronic permittivity and the expansion's effect on the gap; UPET 0.3.1 for the learned potentials; phonopy 4.13.0 to test the phonons; and our own scripts for the force constants, the longest polar waves, Fröhlich's estimate and the expansion", "known_error": "In our tests on tetrahedral group IV, III–V and II–VI semiconductors, 12 slopes near 300 K were typically 12% off measurement, mostly too gentle, and 15 zero-point shifts 40% off (most against the values in Miglio et al., arXiv:2011.12765), mostly too large in size, but other crystals may err far more: in LiH the method missed nearly all of the gap's measured fall from 0 to 300 K."}, "notes": ["Each shift, and each change of the cell, is from the static crystal, whose atoms are at rest. A band edge's shift is positive upward in energy. The edges' wave vectors are the ground state's, and a real or warm crystal may order its valleys otherwise. Excitons, spin–orbit coupling and the phonons' anharmonicity are left out.", "The thermal expansion is by the quasi-harmonic approximation to first order, in the learned potential PET-OMAD, on a structure that the potential relaxed and DFT didn't. Its strains are put on the cell that is given, and DFT gives their effect on the gap.", "Such potentials' expansions are typically 10 to 20% off measurement, and sometimes far more, and they often err on which axis expands more.", "The phonons were calculated in one supercell, of 64 atoms and with one wave vector for its electrons, and interpolated to a mesh of 18×18×18, with a correction for longer polar waves.", "Fröhlich's binding, αħω, is what the field of the polar phonons alone would give a carrier at its band edge, and is only for comparison. Its mass is the square of the mean of √m over directions and over the edge's bands, a polar phonon's energy from the edge.", "The gap at 300 K is the ground state's gap plus the shift, so it has that gap's error.", "The remaining notes are on the crystal's structure and ground state.", "The gap in r²SCAN is typically 20 to 30% too narrow, by our tests."], "caution": "Some of these results are doubtful; see the notes after them.", "values": {"slope_at_300_K_meV_per_K": -0.34, "zero_point_shift_meV": -51, "shift_at_300_K_meV": -123, "change_from_0_to_300_K_meV": -72, "band_gap_at_300_K_in_r²SCAN_eV": 1.3, "by_vibrations_at_a_fixed_lattice": {"slope_at_300_K_meV_per_K": -0.32, "zero_point_shift_meV": -56, "shift_at_300_K_meV": -122}, "by_thermal_expansion": {"slope_at_300_K_meV_per_K": -0.02, "zero_point_shift_meV": 5, "shift_at_300_K_meV": -2}, "valence_edge_at_a_fixed_lattice": {"at": "Γ", "slope_at_300_K_meV_per_K": 0.1, "zero_point_shift_meV": 19, "shift_at_300_K_meV": 39}, "conduction_edge_at_a_fixed_lattice": {"at": "Γ", "slope_at_300_K_meV_per_K": -0.22, "zero_point_shift_meV": -37, "shift_at_300_K_meV": -83}, "frohlich_coupling": {"hole": 0.12, "electron": 0.14}, "frohlich_binding_meV": {"hole": 4, "electron": 5}, "frohlich_mass_m_e": {"hole": 0.27, "electron": 0.4}, "mean_electronic_permittivity": 11.0, "mean_static_permittivity": 12.6, "mean_polar_phonon_meV": 37, "mean_phonon_meV": 27, "rms_displacement_along_one_axis_pm": {"Si": {"0 K": 4.8, "300 K": 8.2}, "Zn": {"0 K": 4.7, "300 K": 10.1}, "As": {"0 K": 4.0, "300 K": 8.3}}, "volume_change_in_a_learned_potential_percent": {"0 K": 0.46, "300 K": 0.73}, "axes_change_at_300_K_in_a_learned_potential_percent": {"a": 0.32, "c": 0.09}}, "measured": ["The measured band gap is 1.74 eV, a pseudodirect gap, at an unstated temperature, taken here to be of the form with space group I-42d (quoted by Rashkeev et al., arXiv:cond-mat/9809378, 1998).", "A measured gap includes the effects of vibrations and of spin–orbit coupling, which usually narrow it, and an optical one is lower again by the exciton's binding. Where the gap is indirect, a value that isn't said to be direct or indirect may be the lowest direct gap.", "Measured: band gap 1.7 eV (chalcopyrite, 298 K).", "Measured: band gap 1.74 eV (chalcopyrite, 300 K).", "Measured: band gap 1.7 eV (chalcopyrite, 300 K, direct).", "Measured: electronic permittivity 10.308 (in the basal plane).", "Measured: electronic permittivity 10.475 (along c)."], "structure": {"cell": {"a": 5.606, "c": 10.926}, "sites": [["Zn", "4a", 0, 0, 0], ["Si", "4b", 0, 0, 0.5], ["As", "8d", 0.2628, 0.25, 0.125]], "relaxed_in": "r²SCAN", "starting_structure": "a calculated one from the Materials Project"}, "ground_state": {"method": "r²SCAN", "program": "our DFT code", "energy_above_hull_meV_per_atom": 0, "band_gap_eV": 1.43, "magnetic_order": "none"}, "notes_on_the_results": {"notes": ["A second learned potential, PET-MAD, gives its own expansion, likewise of a structure that it relaxed, which moves the gap by +10 meV at 0 K and +17 meV at 300 K, with a slope of +0.040 meV/K.", "Halving that mesh moves the shifts at 0 and 300 K by 2 and 1 meV, and the slope by 0.01 meV/K.", "Another valley lies close to the conduction edge, and may shift differently.", "In VASP's runs for the vibrations, the gap between the wave vectors of the ground state's edges is 1.43 eV before any shift."]}, "run_times": {"this_property": ["Our DFT code, r²SCAN single point, 8 runs (8 atoms): from 7 s (147 k-points) to 18 s (245 k-points) on 4 vCPUs (AMD EPYC), summing to 91 s.", "Our DFT code, r²SCAN DFPT permittivity and Born charges with their ground state (8 atoms, 147 k-points, 1,560-point k-mesh for the field's response in a reduced basis): 6.4 min on 16 vCPUs (AMD EPYC).", "The learned potential PET-OMAD, relaxation, and quasi-harmonic phonons in supercells (8-atom unit cell): 78 s on 4 vCPUs (Intel Xeon).", "Our DFT code, r²SCAN single point with band energies, 9 runs (8 atoms, 75 k-points): from 9 s to 22 s (both of those: bands at 37 k-points) on 4 vCPUs, summing to 2.0 min.", "The learned potential PET-MAD, relaxation, and quasi-harmonic phonons in supercells (8-atom unit cell): 2.9 min on 4 vCPUs (Intel Xeon)."]}}